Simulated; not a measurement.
{"formula": "Ni5AuZn6", "space_group": "Cmmm", "property": "optical response and colour of a metal", "method": {"name": "r²SCAN", "program": "dft", "known_error": "In our tests on 21 metals, its reflectance near 633 nm missed the measured one by 4 percentage points in the median, but by 19 to 28 in copper, TiN and AuAl₂, and in an earlier test by 38 in VN."}, "notes": ["The spectrum is that of independent particles, without local fields or spin–orbit coupling. The free electrons' damping isn't calculated, but taken as 0.1 eV. The transitions between bands are smeared by 0.1 eV, and their lifetimes, which would smooth peaks and dips, are left out.", "A reflectance is a flat surface's at normal incidence, and the colour is that of its mirror reflection in daylight. They and ε are means over polarisations. The film is free-standing and has that mean ε, and the sunlight is AM1.5G. The sphere is far smaller than the wavelength, and a value for a range is a mean over photon energy. The dip is the lowest clear local minimum from 390 to 750 nm, and its place is only rough.", "The lowest plasmon is taken as the first energy at which ε₁ rises through zero with an ε₂ under 2, or under 5 if that zero is sharp. The strongest peak of energy loss can lie far higher. Over 8 eV ε₁ often grazes zero, so the plasmon can be many eV wide, and another zero could have counted. Its energy hasn't been tested against measurement."], "structure": {"cell": {"a": 3.79, "b": 11.415, "c": 6.797}, "sites": [["Ni", "2a", 0, 0, 0], ["Ni", "4i", 0, 0.3338, 0], ["Ni", "4j", 0, 0.329, 0.5], ["Au", "2d", 0, 0, 0.5], ["Zn", "4l", 0, 0.5, 0.2322], ["Zn", "8n", 0, 0.1713, 0.2406]], "relaxed_in": "r²SCAN", "starting_structure": "a calculated one from the Alexandria database"}, "values": {"unscreened_plasma_energy_of_free_electrons_eV": 6.53, "least_unscreened_plasma_energy_over_polarisations_eV": 5.56, "polarisation_of_plasmon_and_onset": "along c", "lowest_plasmon_eV": 10.99, "interband_onset_eV": null, "reflectance_percent": {"450 nm": 42, "550 nm": 54, "633 nm": 60, "650 nm": 61}, "permittivity_at_633_nm": {"ε1": -6.9, "ε2": 14}, "dip_in_reflectance": {"wavelength_nm": 410, "reflectance_percent": 36}, "interband_ε2": {"0.5 eV": 23, "0.75 eV": 21, "1 eV": 20, "1.25 eV": 20, "1.5 eV": 18, "2 eV": 13, "3 eV": 8.3, "5 eV": 6.4}, "plasmonic_quality_−ε1/ε2_at_633_nm": 0.5, "colour_CIELAB": {"L*": 79, "a*": -1, "b*": 12, "C*": 12}, "sunlight_absorbed_by_an_opaque_piece_percent": 37, "daylight_through_a_10_nm_film_percent": 34, "width_of_hyperbolic_range_eV": 0.0, "absorption_of_a_small_sphere_in_water_um2_per_um3": {"400 to 700 nm": 22, "700 to 1350 nm": 5.3}, "mean_interband_ε2_from_800_to_2500_nm": 20}, "ground_state": {"method": "r²SCAN", "program": "dft", "energy_above_hull_meV_per_atom": 16, "magnetic_order": "none"}, "notes_on_the_results": {"notes": ["The free electrons' plasma energy is 6.53 eV (5.6 along a, 5.6 along b and 8.1 along c). The plasmon is given for light polarised along c, where the crystal conducts best. That polarisation's ε₁ first rises through zero at 3.01 eV, but with an ε₂ of 8.8 that is too damped to count as a plasmon. The lowest zero that is sharp, or has little loss, is the plasmon at 10.99 eV.", "Up to 8 eV, the mean ε₂ of the transitions between bands has a local peak of 15 at 3.8 eV. For light polarised along c, the ε₂ of the transitions between bands is already over 1 at 0.3 eV, the lowest energy that is looked at, so no onset is given. A clear window, in which it stays under 1 just above the plasmon, is looked for only where the plasmon lies under 5 eV.", "At 633 nm, by axis, ε is −4.0 + 14i along a, −4.7 + 14i along b and −12 + 13i along c. Depending on the polarisation, it reflects 55% along a, 56% along b and 69% along c, a contrast of 15 points by the unrounded values.", "Between 0.5 and 5 eV, a small sphere of it in water absorbs with its most prominent peak at 2.80 eV, where its cross-section for each volume is 30 μm² per μm³ and ε is −2.8 + 8.6i for the polarisation that absorbs most. By 5 eV that cross-section has risen further, to 73. The sphere's plasmon needs ε₁ near −3.5 and a small ε₂.", "From 3.36 eV to 3.91 eV, ε₁ is negative for one polarisation and positive for another, and that is the widest of several such stretches. But to count as hyperbolic it has to be larger in size than ε₂ in both, and no such range is 0.05 eV wide. Within that stretch it comes nearest at 3.69 eV, where ε is 4.9 + 14i along a, 4.0 + 15i along b and −4.5 + 13i along c."]}, "run_times": {"this_property": ["r²SCAN single point with independent-particle optics (12 atoms, 384 k-points, 166 bands, k·p interpolation between the k-points): 5.2 min on 4 vCPUs (AMD EPYC)."]}}